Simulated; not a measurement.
{"formula": "GeIrTe", "space_group": "P2_1/c", "property": "Bader charges", "method": {"name": "r²SCAN, with Bader's analysis of the density", "program": "our DFT code", "known_error": "In our tests on over 100 crystals, our DFT code's and VASP's mean charges of an element differed by 0.01 e in the median, and by about 0.3 e at most, in perchlorates, where our DFT code's match a calculation with all the electrons."}, "notes": ["A Bader charge is not an oxidation state: in a salt it's usually smaller, and in an alloy it also counts how the atoms share the space.", "Our own script averages the atoms' charges, and gives any maximum of the density on a bond between two like atoms of a non-metal or metalloid to those atoms.", "The values leave out spin–orbit coupling."], "caution": "The crystal's structure or ground state is in some doubt; see the notes after the results.", "structure": {"cell": {"a": 6.438, "b": 6.381, "c": 6.502, "beta": 114.48}, "sites": [["Ge", "4e", 0.1467, 0.1492, 0.3328], ["Ir", "4e", 0.2194, 0.0087, 0.7076], ["Te", "4e", 0.3404, 0.6218, 0.6352]], "relaxed_in": "r²SCAN", "starting_structure": "a calculated one from the Alexandria database"}, "values": {"mean_charges_e": {"Ge": 0.51, "Ir": -0.59, "Te": 0.08}, "mean_basin_volumes_Å3": {"Ge": 16.0, "Ir": 20.1, "Te": 24.7}}, "ground_state": {"method": "r²SCAN", "program": "our DFT code", "energy_above_hull_meV_per_atom": 0, "magnetic_order": "none"}, "notes_on_the_results": {"notes": ["The remaining notes are on the crystal's structure and ground state.", "Learned potentials relaxed some other structures of this formula and put them higher, and DFT didn't calculate them, so one may still be lower.", "Without spin–orbit coupling, a narrow gap in r²SCAN of a compound of Sb, Te, Hg or Tl can be too wide as well as too narrow."]}, "run_times": {"this_property": ["Our DFT code, r²SCAN single point with Bader charges (12 atoms, 180 k-points): 31 s on 4 vCPUs (AMD EPYC)."]}}